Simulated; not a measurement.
{"material": "A free film of cubic P-43m (the rhombohedral R3m phase before any strain) HfO2 with (111) faces, 3 layers of cations thick, at its crystal's own lattice, bare", "series": ["A free film of HfO2 with faces that come from the fluorite cube's {111}, 3 layers of cations thick, at its crystal's own lattice, bare. What changes is the phase and its face.", "A free film of cubic P-43m (the rhombohedral R3m phase before any strain) HfO2 with (111) faces, at its crystal's own lattice, bare. What changes is the thickness.", "A free film of a compound in the phase cubic P-43m (the rhombohedral R3m phase before any strain) with (111) faces, 3 layers of cations thick, at its crystal's own lattice, bare. What changes is the compound."], "method": "Plane-wave PAW DFT in VASP 6.6.1, with static nuclei and a 600 eV cutoff, on a neutral periodic film of Hf12O24 with 14 Å of vacuum and a dipole correction. It was cut from the crystal's r²SCAN+rVV10 structure (indexed on a cell of 5.063, 5.063 and 5.063 Å at 90.0°, 90.0° and 90.0°), with a face of 7.160 × 7.160 Å at 60.0°. Energies are on a 1×2 k-mesh that is shifted off Γ. Levels are on a 2×2 one with Γ, which can miss a band's edge, and so are HSE06's energies, as differences from r²SCAN+rVV10's. One-shot HSE06 is HSE06's energy and levels on r²SCAN+rVV10's orbitals, without self-consistency. There is no vibrational energy, substrate or electrode. The learned potential PET-MAD, with an electrostatic term of ours, relaxed 504 arrangements of a face on 1 cut between the layers of cations, with the inside held, and then 13 whole films. With its steps, r²SCAN+rVV10 relaxed 5 structures, and this is the lowest that keeps the phase. The others ended -0.05, -0.05, -0.05 and -0.05 eV from it. No larger cell was searched, and no other phase unless the film fell into it. It was held to the symmetry that it was cut with. The other functionals' values are single points on that structure and on its crystal's. By our own marks, a film keeps its phase if at most a twentieth of its middle layers' bonds break, as few are new, and as vectors they lie within 0.11 Å of the crystal's on average. A bond that moves by over 1.2 Å counts as broken.", "known_errors": ["r²SCAN+rVV10's bare surface energies, as means over Wulff shapes, against 17 measured on oxides, nearly all by calorimetry on powders: 28% off on average (our mark is 25%), and 7 are too large in size; the changes between them are 79% off (mark 50%), and 37 of 49 go the right way. This missed our marks. The measurements disagree too: monoclinic ZrO2 has 3.45 J/m² by its heat of solution (Radha et al., 2009), and 1.93 by that of adsorbing water (Drazin and Castro, 2015).", "r²SCAN+rVV10's shifts of the outer atoms, against 18 from diffraction on TiO2, Al2O3, MgO and ZnO: 64% off on average (our mark is 40%), and 12 are too large in size; 16 of 18 have the right sign. This missed our marks.", "The crystals' ionisation energies in HSE06, one-shot or self-consistent, against 9 from photoemission on oxides and GaN: 7% off on average (our mark is 10%), and 3 are too large in size; the changes between them are 71% off (mark 50%), and 24 of 27 go the right way. This missed our marks.", "A search with twice the effort, from another seed, found a lower form, by over 0.02 J/m², in 0 of 40 bare films that keep their phase. The largest gain was 0.00 J/m², or 0% of their mean surface energy.", "The records give the forms so found, but a film with no such start may have missed as much.", "In PBEsol, Quantum ESPRESSO's energies for each area differ from VASP's by 1.1% on average, in 82 of our bare films.", "On average over the 348 of our bare HfO2 films that had both, one-shot HSE06 differs from self-consistent HSE06 by 0.3% in the energy for each area, +0.05 eV (+0.6%) in the ionisation energy and +0.13 eV (+2.5%) in the gap.", "Another code, our DFT code, with its own PAW files, puts the polar, antipolar and tetragonal crystals' r²SCAN+rVV10 energies over the monoclinic's within 2.1 meV per cation of VASP's, and within 3.5%."], "thickness_at_the_crystal's_density_nm": 0.88, "r²SCAN+rVV10_phase": "Of the 64 bonds that its middle has as cut, it has broken 0, and it has made 0 new. As vectors they lie 0.07 Å from the crystal's. The coordination there is 7.6. So it keeps its phase, but only while its symmetry is held. Without its symmetry, the lowest film that was found lies 0.05 eV a cell (4 meV per cation) lower in r²SCAN+rVV10, at the same lattice. Of the 64 bonds that that one's middle has as cut, it has broken 0, and it has made 0 new. As vectors they lie 0.18 Å from the crystal's. The coordination there is 7.4. So it has left its phase, as it was cut. Of the compound's crystals that we calculated, each turned and strained to fit, the nearest to its middle is tetragonal (P4₂/nmc), with the atoms a root-mean-square 0.07 Å off, and the next is cubic (Fm-3m), at 0.13 Å.", "energies": {"about": "The film's energy over that of its crystal, for the area of its two faces, so it's their mean.", "surface_energy_J_per_m2": {"r²SCAN+rVV10": 1.478, "r²SCAN": 1.235, "PBEsol": 1.174, "LDA": 1.42, "one-shot HSE06": 1.123, "HSE06": 1.121, "spread_as_percent_of_the_main_value": 24}, "the_compound's_usual_phase": "monoclinic (P2₁/c)", "the_film's_energy_over_that_phase's_crystal_meV_per_cation": {"r²SCAN+rVV10": 834.7, "r²SCAN": 746.6, "PBEsol": 698.2, "LDA": 783.8, "one-shot HSE06": 703.7, "HSE06": 701.9}, "its_own_crystal's_part_of_that_meV_per_cation": {"r²SCAN+rVV10": 152.1, "r²SCAN": 176.4, "PBEsol": 155.8, "LDA": 127.7, "one-shot HSE06": 184.8, "HSE06": 183.9}}, "r²SCAN+rVV10_stress": {"about": "The film's stress beyond its crystal's, as the mean of its two faces. It's positive where a face would shrink, and x is along the cell's first axis.", "surface_stress_N_per_m": {"xx": 6.04, "yy": 6.03, "xy": -0.01}}, "levels_eV": {"the_top's_vacuum_over_the_bottom's": {"r²SCAN+rVV10": 0.03, "r²SCAN": 0.03, "PBEsol": 0.03, "LDA": 0.03, "HSE06": 0.03}, "about_the_edges": "Against the vacuum beside each face. The film's own edges are its last filled and first empty levels, wherever in the film they lie. The crystal's edges are those of the bulk, placed by the mean potential at the middle layers' cations, so they leave out surface states and confinement.", "the_film's_own_edges": {"r²SCAN+rVV10": {"top": {"ionisation_energy": 7.1, "electron_affinity": 2.45}, "bottom": {"ionisation_energy": 7.07, "electron_affinity": 2.43}, "gap": 4.64}, "one-shot HSE06": {"top": {"ionisation_energy": 7.85, "electron_affinity": 1.96}, "bottom": {"ionisation_energy": 7.82, "electron_affinity": 1.93}, "gap": 5.89}, "HSE06": {"top": {"ionisation_energy": 7.78, "electron_affinity": 2.02}, "bottom": {"ionisation_energy": 7.76, "electron_affinity": 2.0}, "gap": 5.76}}, "the_crystal's_edges": {"r²SCAN+rVV10": {"top": {"ionisation_energy": 7.73, "electron_affinity": 2.83}, "bottom": {"ionisation_energy": 7.7, "electron_affinity": 2.8}, "gap": 4.9}, "one-shot HSE06": {"top": {"ionisation_energy": 8.43, "electron_affinity": 2.34}, "bottom": {"ionisation_energy": 8.4, "electron_affinity": 2.31}, "gap": 6.09}, "HSE06": {"top": {"ionisation_energy": 8.39, "electron_affinity": 2.4}, "bottom": {"ionisation_energy": 8.36, "electron_affinity": 2.37}, "gap": 5.99}}}, "r²SCAN+rVV10_structure": {"about": "Coordinations are Hoppe's effective ones, with their weighted bond lengths. An anion's charge is Bader's, with its hydrogens'. A face's anions are those down to 1.2 Å under its outer layer of cations.", "space_group_within_0.05_A": "P3m1", "its_cut_leaves_two_like_faces": false, "the_crystal": {"coordination": 7.3, "bond_A": 2.161, "bader_charge_e": 2.68, "anions": ["8 O on 4 cations at 2.20 Å, -1.34 e"]}, "layers_of_cations_from_the_top": {"coordination": [6.6, 7.6, 6.6], "bond_A": [2.171, 2.163, 2.172], "bader_charge_e": [2.67, 2.69, 2.68]}, "spacings_between_them_A": [2.873, 2.873], "their_changes_from_the_crystal's_percent": [-1.7, -1.7], "each_face's_anions_and_any_foreign_ones_inside": {"top": ["4 O on 3 cations at 2.21 Å, -1.35 e", "4 O on 4 cations at 2.18 Å, -1.34 e"], "bottom": ["4 O on 3 cations at 2.21 Å, -1.35 e", "4 O on 4 cations at 2.18 Å, -1.34 e"]}, "cell_A": [[7.16, 0.0, 0.0], [3.58, 6.201, 0.0], [0.0, 0.0, 21.5]], "fractional_positions": {"O": "0.3333 0.3333 0.6734; 0.8250 0.8250 0.6660; 0.8250 0.3501 0.6660; 0.3501 0.8250 0.6660; 0.0000 0.0000 0.6053; 0.4872 0.4872 0.5951; 0.4872 0.0257 0.5951; 0.0257 0.4872 0.5951; 0.6667 0.6667 0.5386; 0.1571 0.1571 0.5302; 0.1571 0.6857 0.5302; 0.6857 0.1571 0.5302; 0.3333 0.3333 0.4703; 0.8211 0.8211 0.4616; 0.8211 0.3578 0.4616; 0.3578 0.8211 0.4616; 0.0000 0.0000 0.4049; 0.4901 0.4901 0.3962; 0.4901 0.0198 0.3962; 0.0198 0.4901 0.3962; 0.6667 0.6667 0.3331; 0.1557 0.1557 0.3266; 0.1557 0.6887 0.3266; 0.6887 0.1557 0.3266", "Hf": "0.6667 0.6667 0.6346; 0.6613 0.1693 0.6307; 0.1693 0.6613 0.6307; 0.1693 0.1693 0.6307; 0.0000 0.0000 0.5004; 0.9969 0.5016 0.4973; 0.5016 0.9969 0.4973; 0.5016 0.5016 0.4973; 0.3333 0.3333 0.3668; 0.3282 0.8359 0.3636; 0.8359 0.3282 0.3636; 0.8359 0.8359 0.3636"}}, "run_times": ["a crystal's r²SCAN+rVV10 relaxation in VASP, with steps from PET-MAD, 6 runs (12 atoms): 264 to 519 s each on 8 vCPUs (AMD EPYC).", "a search of the faces with the learned potential PET-MAD, 2 runs (36 atoms): 466 to 674 s each on 16 vCPUs (AMD EPYC, Intel Xeon).", "a film's r²SCAN+rVV10 relaxation in VASP, with steps from PET-MAD, 5 runs (36 atoms): 366 to 1,229 s each on 16 vCPUs (AMD EPYC, Intel Xeon).", "a film's single points in VASP, in r²SCAN+rVV10, r²SCAN, PBEsol and the LDA, with Bader's charges by critic2 (36 atoms): 526 s on 16 vCPUs (AMD EPYC).", "a film's one-shot HSE06 single point in VASP, after one in r²SCAN+rVV10 (36 atoms): 544 s on 16 vCPUs (AMD EPYC).", "a film's HSE06 single point in VASP, after one in r²SCAN+rVV10 (36 atoms): 1,637 s on 32 vCPUs (AMD EPYC).", "a crystal's single points in VASP, in r²SCAN+rVV10, r²SCAN, PBEsol and the LDA, with Bader's charges by critic2, 2 runs (12 atoms): 249 to 277 s each on 8 vCPUs (AMD EPYC).", "a crystal's one-shot HSE06 single point in VASP, after one in r²SCAN+rVV10, 3 runs (12 atoms): 135 to 213 s each on 8 vCPUs (AMD EPYC).", "a crystal's HSE06 single point in VASP, after one in r²SCAN+rVV10, 3 runs (12 atoms): 583 to 1,253 s each on 32 vCPUs (AMD EPYC).", "a crystal's r²SCAN+rVV10 relaxation in VASP, with steps from PET-MAD, 3 runs (12 to 24 atoms): 415 to 482 s each on 16 vCPUs (AMD EPYC).", "a crystal's single points in VASP, in r²SCAN+rVV10, r²SCAN, PBEsol and the LDA, with Bader's charges by critic2 (12 atoms): 176 s on 16 vCPUs (AMD EPYC)."]}